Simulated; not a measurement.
{"film": "amorphous In–Zn oxide (In:Zn = 5:1)", "defect": "one H in an oxygen vacancy", "method": "Plane-wave PAW DFT in VASP 6.6.1, with the potentials In_d, Ga_d_GW, Zn, O and H, at 450 eV, in a periodic amorphous cell of about 72 metal atoms, made self-consistent at the one k-point (¼, ¼, ¼). Each run begins with a rough one in PBEsol, which in a charged cell gives a BRMIX warning, as it starts from neutral atoms. Every run is a single point at a structure that r²SCAN relaxed in our DFT code, in a cell that a learned potential had quenched. A defect's structure is a minimum from a search about one site. It needn't be the lowest there, nor its charge the stable one. The cell has one defect for about 100 O, and a uniform background cancels any charge. Its O are matched to the perfect film's by the least movement, which also names any vacant site, and a distance from the defect is from the nearest of that site and its H. r²SCAN and LAK are meta-GGAs, and HSE06 is a screened hybrid. A shift is a core electron's binding energy, as XPS sees it, less its element's mean in the perfect cell. An initial-state shift has no hole, and is that of the depth of r²SCAN's 1s level, for the metals too. A shift with the hole comes from the cost in total energy of taking an electron from one atom's O 1s, In 3d, Ga 2p or Zn 2p shell and out of the cell, while the valence electrons relax, without spin, and the atoms and the other core electrons are held. That cost less the 1s level's depth is set against its mean over eight O, or two atoms of that metal, drawn at random from the perfect cell, and the difference is added to the initial-state shift. A defect's cell is aligned with the perfect one on the levels of the half of the atoms that lie furthest from the defect. The atoms described are any hydroxyl's O, the nearest metal to any H on metal and, where electrons are trapped, the nearby metal or pair of metals whose spheres gain most s electrons in r²SCAN. Beside an H, those must also match the metals that hold the electrons in our DFT code. If that leaves no O or no metal, the most changed one is added, which is that within 4 Å whose 1s level the defect moves most, up or down. In, Ga and Zn count as bonded to O within 2.65, 2.35 and 2.5 Å, and to H within 2.45, 2.2 and 2.25, and H to O within 1.3.", "film's_making": "The film is modelled by 7 cubic, periodic and stoichiometric cells of 174 atoms, with no surface and no hydrogen of their own. A learned potential cooled each from a melt, at 30 K/ps from 1,900 to 700 K, at no pressure. Most compositions were cooled more slowly, but those like this one then tend to crystallise. 1 more of this film's cells was dropped for beginning to crystallise. r²SCAN relaxed the cells to zero pressure, though a cube keeps a shear stress of about 1 GPa, and aged them: it put a vacancy (neutral, and +2) or a proton at each O, or a hydride beside each metal atom, relaxed, undid that and relaxed again, and kept any form that was over 0.04 eV lower with no O–O or metal–metal bond. A wider search can still find lower ones. A sputtered or ALD film isn't made so, and its structure may differ.", "known_errors": "An initial-state shift can have the wrong sign beside a defect: in our first 450 or so defects, r²SCAN's hole added 0.4 to 1.0 eV at a hydroxyl, and took 0.3 to 1.0 eV from a metal with trapped electrons, 0.2 ± 0.1 from a hydride's metal and 0.1 ± 0.2 from an O beside a vacancy. Beside a charged defect that was alone, with no free carriers, the shifts would be roughly 0.2 eV higher for each positive charge and lower for each negative one, which can be 100% of them, and that isn't added. The few drawn atoms leave the zero of the shifts with a hole unsure by about 0.04 eV, or 8% of a shift of 0.5 eV. In five defects' cells, a cutoff of 600 eV or four k-points moved r²SCAN's shifts by at most 0.01 eV, or 2% of their mean size. Between gases, such shifts were within about 5% of those of PySCF with all electrons, though each metal had only two or three gases. No larger cell was tried, and no second code has repeated a film.", "lab_check": "Against hydroxyls' measured O 1s shifts in eight crystalline hydroxides and oxyhydroxides, r²SCAN's were 14% (0.16 eV) off on average, mostly too small, which passes our bar of 25%. LAK's and HSE06's were 12% off. In amorphous InGaZnO₄, ZnGa₂O₄ and ZnAl₂O₄, seven separations of O 1s from a metal's line, less the same in that metal's own oxide, were 92% (0.23 eV) off in r²SCAN, which misses that bar, though the sources themselves scatter by 0.1 to 0.3 eV. The shifts of metal–metal bonds in GaSe and InSe had the right sign and were 33% too small, but are too few for a test. No shift at a vacancy or a hydride was checked.", "series": "XPS shifts: single H atoms in oxygen vacancies in amorphous In–Zn oxide (In:Zn = 5:1)", "cell": {"name": "cell 5, site 143", "atoms_with_no_defect": "In60 Zn12 O102", "side_Å": 13.24, "film's_density_g/cm³": 6.63}, "charge": "+1", "hydrogen_is": "H on metal", "metals_about_the_vacant_site_in_the_perfect_film": "In2Zn2", "atoms_within_4_Å_of_the_defect_or_described_below,_by_their_numbers_in_this_cell,_xyz_in_Å": "the vacant site: -0.21 0.09 -0.13; H 173: 0.00 0.00 0.00; Zn 67: 1.28 0.90 0.76; In 40: 0.78 -1.51 -1.29; In 38: -1.57 -1.18 1.16; O 87: -0.70 -2.60 -0.09; Zn 71: -0.80 1.54 -2.33; O 148: 0.13 0.02 -2.83; O 98: 0.37 2.22 1.83; O 162: -0.50 -0.62 2.80; O 119: 2.61 -0.54 -1.34; O 157: 2.42 -0.42 1.77; O 171: 2.52 2.07 -0.44; O 102: -2.61 1.80 -1.61; O 96: -2.49 -1.40 -2.07; O 75: -3.46 -0.21 0.93; O 123: 2.08 -2.86 -0.18; O 131: -0.42 3.34 -1.79; In 6: -3.84 0.00 -1.29; In 3: -0.56 1.34 3.56; O 86: -0.11 -2.76 -2.74; In 26: 3.60 -1.49 0.23; In 47: 1.43 -1.37 3.39", "atoms": [{"line": "O 1s of atom 87", "is": "the most changed O within 4 Å", "neighbours_(and_how_many_O_each_metal_has)": "In at 2.08 Å (4 O), In at 2.20 Å (5 O), In at 2.23 Å (5 O), In at 2.23 Å (6 O)", "from_the_defect_Å": 2.69, "in_the_perfect_film": "In at 2.12 Å (5 O), In at 2.18 Å (5 O), In at 2.18 Å (6 O), In at 2.24 Å (6 O)", "moved_from_there_Å": 0.09, "initial-state_shift_in_r²SCAN_eV": 0.3, "of_which_the_change_from_the_perfect_film_eV": 0.42, "shift_with_the_hole_eV": {"r²SCAN": 0.19, "LAK": 0.18, "HSE06": 0.21}}, {"line": "Zn 2p of atom 67", "is": "the nearest metal to an H on metal", "neighbours": "O at 1.93, 2.02 and 2.08 Å; H at 1.73 Å; nearest metal In at 3.09 Å", "from_the_defect_Å": 1.73, "in_the_perfect_film": "O at 1.93, 1.97, 2.02 and 2.11 Å; nearest metal In at 3.07 Å", "moved_from_there_Å": 0.07, "initial-state_shift_in_r²SCAN_eV": 0.63, "of_which_the_change_from_the_perfect_film_eV": 0.63, "shift_with_the_hole_eV": {"r²SCAN": 0.3, "LAK": 0.31, "HSE06": 0.29}}], "other_atoms_within_4_Å": {"columns": "the atom (and its neighbours), its distance from the defect in Å, its initial-state shift in r²SCAN, and the change in that from the perfect film, in eV", "rows": ["In 40 (5 O and 1 H, was 6 O) 2.13 0.09 0.37", "In 38 (4 O and 1 H, was 5 O) 2.27 0.32 0.42", "Zn 71 (4 O) 2.70 0.39 0.52", "O 148 (In2Zn2) 2.72 0.40 0.42", "O 98 (In2Zn) 2.90 -0.42 0.09", "O 162 (In3) 2.92 -0.32 0.17", "O 119 (In3) 2.98 -0.40 0.09", "O 157 (In3Zn) 3.03 0.11 -0.04", "O 171 (In3Zn) 3.29 0.32 0.00", "O 102 (In2Zn2) 3.30 0.02 0.06", "O 96 (In3) 3.35 -0.33 0.08", "O 75 (In2Zn2) 3.44 0.72 0.13", "O 123 (In3) 3.54 -0.44 0.07", "O 131 (In3Zn) 3.66 0.09 0.06", "In 6 (6 O) 3.81 0.04 0.04", "In 3 (6 O) 3.84 -0.71 0.02", "O 86 (In4) 3.87 0.15 0.08", "In 26 (5 O) 3.90 0.12 -0.01", "In 47 (6 O) 3.92 0.10 0.03"]}, "initial-state_shifts_in_r²SCAN_of_the_cell's_101_O": {"mean_change_from_the_perfect_film_of_the_13_within_4_Å_eV": 0.13, "greatest_eV": {"here": 1.03, "at_the_same_sites_in_the_perfect_film": 0.91}, "number_over_+0.8_eV": {"here": 1, "at_the_same_sites_in_the_perfect_film": 1}}, "rough_addition_to_the_shifts_beside_the_defect_if_it_were_alone,_with_no_background_or_free_carriers,_as_a_point_charge_in_the_film's_calculated_static_permittivity_eV": 0.16, "mean_seconds_for_one_hole_on_16_vCPUs,_with_the_last_two_starting_from_r²SCAN's_orbitals": {"the start in PBEsol": 228, "r²SCAN": 330, "LAK": 472, "HSE06": 2746}, "run_times": ["r²SCAN ground state, with core levels and field gradients, in VASP, 2 runs (174 atoms): 440 to 475 s each on 16 vCPUs (AMD EPYC, Intel Xeon).", "single points with a core hole in r²SCAN, then LAK, then HSE06, in VASP, 2 runs (174 atoms): 2,339 to 5,214 s each on 16 vCPUs (AMD EPYC, Intel Xeon).", "LAK ground state, with core levels and field gradients, in VASP (174 atoms): 814 s on 16 vCPUs (Intel Xeon).", "HSE06 ground state, with core levels and field gradients, in VASP (174 atoms): 2,828 s on 16 vCPUs (AMD EPYC)."]}